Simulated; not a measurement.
{"defect": "a vacancy of N", "place": "in the electrode's outer plane at interface 1", "stack": "amorphous Al₂O₃ between TaN(001) electrodes with 4.8 more O per nm²", "series": ["The electrode's outermost N site at interface 1, in a stack of amorphous Al₂O₃ between TaN(001) electrodes with 4.8 more O per nm², by what takes it", "A vacancy of N, in a stack of amorphous Al₂O₃ between TaN(001) electrodes with 4.8 more O per nm², by its depth"], "model": "The clean cell has 327 atoms and an area of 126 Å², with sides of 11.2 and 11.2 Å. It repeats the electrode and the oxide with no vacuum, so it's a shorted capacitor with two interfaces, whose outer planes of metal are 19.5 Å apart. The electrode is 5 atomic planes of stoichiometric rock-salt TaN(001). It has r²SCAN's lattice. The oxide has 6 O atoms beyond its formula for each interface. So thin a glass lies partly in layers along the electrodes. In r²SCAN this glass's bands lie about 0.4 eV higher in its middle than near its faces, which a charged defect feels, and which the given edges average out. The learned potential PET-MAD melted the oxide and cooled it over 19 ps to its bulk's density, with springs that kept the electrode whole and the layers from mixing. r²SCAN took the lowest of 3 such stacks, tried 28 local disturbances on it (none of the last round lowered it by over 0.06 eV), and relaxed its atoms and period. It is one model, and a real interface has many structures. A barrier comes from a straight line through the oxide's inner potentials, extended towards the metal, though in a glass they can bend. ", "method": "Plane-wave PAW DFT, with waves that fade out about a cutoff of 510 eV and end at 561, a shifted 2×2×1 k-mesh and 0.2 eV of Gaussian smearing, extrapolated to none. The meta-GGA r²SCAN relaxed all the atoms. The screened hybrid HSE06, the meta-GGA LAK and the GGA PBEsol are single points on its structures. Each functional's last run had a search for lower electronic states, and a free spin unless a note says otherwise. A hybrid gives the oxide the widest gap of these, and is the least suited to the metal. The learned potential PET-MAD relaxed 16 starts at this site. r²SCAN relaxed 1 of the resulting forms. Before r²SCAN's lowest form was chosen, another learned potential relaxed 64 distortions of the best so far, which gave no new form to try. The lattice is the clean stack's. Every formation energy includes r²SCAN's step to a 4×4×1 mesh, which is −0.02 eV. The oxide's band edges are its bulk's in the same functional, lined up by the potential at its inner atoms. A glass's lie in the tails of its bands. The cell is neutral, so any charge on the defect comes from the electrodes, whose Fermi level sets it. Every value is for this cell's 8.0 × 10¹³ defects per cm², with no correction to a lone defect. Inside the oxide that density favours smaller charges, lowers a positive defect's levels and raises a negative one's. No value has vibrations or temperature.", "known_errors": "Against 10 measured barriers for electrons, in stacks with stoichiometric interfaces, HSE06 was 1.34 eV off on average (42% of their size), mostly too low. That failed our check, as it did no better between like cases than predicting no change. Against 8 measured barriers for electrons, in stacks with oxidised interfaces, HSE06 was 0.80 eV off on average (25% of their size), mostly too low. That failed our check, as it did no better between like cases than predicting no change. A defect's shift of the barrier had the measured sign in 9 of 9 cases in HSE06, as a median over sites, though 7 of those medians were under 0.1 eV. No formation energy or size of a shift was checked. Where this model's barriers differ from a real gate's, a defect inside the oxide can take another charge there, and its energy differs by about its charge times that. In r²SCAN, doubling the cell's area (at one k-point) lowered the formation energies of charged defects inside the oxide by 0.07 to 0.21 eV in HfO₂ (four cases, averaging 3.5% of their mean size) and by 0.4 to 0.5 eV in SiO₂ (three, 23%). It moved two in amorphous Al₂O₃ by −0.1 and +0.7 eV, the second of which had rebuilt the small cell's glass, and two at an interface by up to 0.06 eV. A harder search, from other random starts, agreed within 0.02 eV in 22 of 23 sampled cases, and lowered one O vacancy in a glass by 1.4 eV (23%). Both used only PET-MAD. Further starts from another learned potential lowered 5 of 50 cases by over 0.1 eV, by a median of 0.4 eV (19%) and up to 4.8, and the method says whether this case had those. No search annealed, so a lower form can still be missed, above all in a glass.", "conventions": "A formation energy exchanges atoms with N₂ molecules. Edges and peaks count from the Fermi level, and the near atoms' places from the defect, with z rising through the oxide from interface 1 to 2. The barrier runs from the Fermi level to the oxide's conduction edge. The bands' shift fades towards a far electrode because the two are shorted. The barrier's shift follows that of the bands back to the nearer interface, and a positive one raises the electrode's effective work function.", "the_site_in_the_clean_stack_in_r²SCAN": [{"atom": "N111", "bonds_angstrom": ["Ta 2.13", "Ta 2.14", "Ta 2.23", "Ta 2.29", "Ta 2.33"], "bader_charge": -1.76}], "formation_energy_eV": {"HSE06": 2.13, "LAK": 1.99, "r²SCAN": 2.23, "PBEsol": 2.04}, "agreement_of_the_functionals": {"formation_energy": "the same sign in all, with a spread of 0.24 eV, or 11% of its mean size", "shift_of_the_barrier": "the same sign in all, with a spread of 0.01 eV, or 6% of its mean size"}, "relaxed_structure": {"r²SCAN": {"bonds_angstrom": {"Ta93": {"N89": 2.19, "N82": 2.22, "N99": 2.24, "N103": 2.3, "N59": 2.32}, "Ta130": {"N127": 2.06, "O235": 2.09, "N103": 2.17, "N115": 2.24, "N105": 2.36}, "Ta116": {"O317": 1.91, "N122": 2.13, "N112": 2.16, "N106": 2.21, "N82": 2.28}, "Ta129": {"O238": 1.91, "N121": 2.11, "N122": 2.14, "N127": 2.27, "N99": 2.4}, "Ta123": {"O321": 2.03, "N105": 2.15, "N89": 2.17, "N112": 2.25, "N120": 2.27}}, "distances_across_the_vacancy_angstrom": {"Ta93–Ta130": {"now": 2.87, "clean": 2.89}, "Ta130–Ta129": {"now": 3.12, "clean": 3.04}, "Ta93–Ta129": {"now": 2.96, "clean": 3.13}, "Ta116–Ta123": {"now": 3.17, "clean": 3.15}, "Ta116–Ta129": {"now": 3.12, "clean": 3.22}, "Ta93–Ta123": {"now": 2.98, "clean": 3.27}}, "new_bonds_between_host_atoms_angstrom": {"N83–Ta117": 2.51}, "largest_move_of_a_host_atom_angstrom": {"within 5 Å": 0.38, "beyond": 0.33}, "near_atoms_angstrom": {"Ta93": [0.08, 0.05, -1.81], "Ta130": [0.55, -2.1, 0.03], "Ta116": [-0.48, 2.14], "Ta129": [2.2, 0.54, 0.21], "Ta123": [-2.25, -0.48, -0.01], "O317": [-0.48, 1.72, 2.03], "O235": [0.54, -1.9, 2.11], "O238": [2.06, 0.49, 2.11], "N89": [-2.05, -0.31, -2.17], "N122": [1.6, 2.6, 0.28], "N82": [-0.45, 2.19, -2.12], "N127": [2.56, -1.7, 0.23], "N103": [0.34, -2.22, -2.12], "N105": [-1.76, -2.57, 0.02], "N112": [-2.6, 1.74, 0.07], "N99": [2.24, 0.48, -2.2], "O321": [-2.52, -0.55, 2.0], "N59": [-0.09, 0.1, -4.12], "N121": [4.29, 0.83, 0.13], "N106": [-0.92, 4.31, 0.07], "N115": [0.85, -4.32, 0.07], "N120": [-4.47, -0.9, 0.19]}}}, "electrons": {"HSE06": {"bader_charges": {"Ta130": 1.87, "Ta116": 2.1, "Ta129": 1.92, "Ta123": 1.83}, "their_changes_from_the_clean_stack": {"Ta93": -0.66, "Ta130": -0.37, "Ta116": -0.28, "Ta129": -0.32, "Ta123": -0.33}, "spin_on_the_near_atoms_muB": 0.0, "shift_of_the_oxide's_bands_eV_by_distance_from_that_interface": {"4 Å": 0.13, "7 Å": 0.11, "10 Å": 0.08, "13 Å": 0.06, "15 Å": 0.02}}, "LAK": {"bader_charges": {"Ta93": 1.23, "Ta130": 1.92, "Ta116": 2.15, "Ta129": 1.99, "Ta123": 1.89}, "their_changes_from_the_clean_stack": {"Ta93": -0.7, "Ta130": -0.38, "Ta116": -0.3, "Ta129": -0.33, "Ta123": -0.33}, "spin_on_the_near_atoms_muB": 0.0, "shift_of_the_oxide's_bands_eV_by_distance_from_that_interface": {"4 Å": 0.13, "7 Å": 0.11, "10 Å": 0.09, "13 Å": 0.06, "15 Å": 0.02}}, "r²SCAN": {"bader_charges": {"Ta130": 1.84, "Ta116": 2.06, "Ta129": 1.89, "Ta123": 1.8}, "their_changes_from_the_clean_stack": {"Ta93": -0.64, "Ta130": -0.37, "Ta116": -0.28, "Ta129": -0.32, "Ta123": -0.33}, "spin_on_the_near_atoms_muB": 0.0, "shift_of_the_oxide's_bands_eV_by_distance_from_that_interface": {"4 Å": 0.13, "7 Å": 0.11, "10 Å": 0.09, "13 Å": 0.06, "15 Å": 0.02}}, "PBEsol": {"bader_charges": {"Ta93": 1.17, "Ta130": 1.73, "Ta116": 1.94, "Ta129": 1.78, "Ta123": 1.7}, "their_changes_from_the_clean_stack": {"Ta93": -0.59, "Ta130": -0.34, "Ta116": -0.27, "Ta129": -0.3, "Ta123": -0.31}, "spin_on_the_near_atoms_muB": 0.0, "shift_of_the_oxide's_bands_eV_by_distance_from_that_interface": {"4 Å": 0.12, "7 Å": 0.11, "10 Å": 0.08, "13 Å": 0.05, "15 Å": 0.02}}}, "run_times": ["search of the defect's forms with the learned potential PET-MAD (326 atoms): 271 s on 16 vCPUs (Intel Xeon).", "relaxation with r²SCAN, 3 runs (326 to 327 atoms): 197 to 1,340 s each on 16 vCPUs (AMD EPYC).", "single point with r²SCAN, 4 runs (326 to 327 atoms): 277 to 877 s each on 32 vCPUs (AMD EPYC, Intel Xeon).", "relaxations with a learned potential, and not DFT (326 atoms): 17 s on one shared H100.", "single point with HSE06, 2 runs (326 to 327 atoms): 200 to 223 s each on one H200.", "single point with LAK, 2 runs (326 to 327 atoms): 797 to 799 s each on 32 vCPUs (AMD EPYC).", "single point with PBEsol, 2 runs (326 to 327 atoms): 501 to 566 s each on 32 vCPUs (AMD EPYC, Intel Xeon)."]}